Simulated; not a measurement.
{"formula": "HfC", "space_group": "Fm-3m", "property": "a calculation that gave no result", "of": {"calculation": "a search for hops corrected by DFT", "settings": {"ion": "C", "by": "interstitial", "directions": 1}}, "method": {"name": "a search for hops corrected by DFT, for the crystal as relaxed in r²SCAN", "program": "UPET 0.3.1, and the DFT code"}, "structure": {"cell": {"a": 4.641}, "sites": [["Hf", "4a", 0, 0, 0], ["C", "4b", 0.5, 0.5, 0.5]], "relaxed_in": "r²SCAN", "starting_structure": "a calculated one from the Materials Project"}, "ground_state": {"method": "r²SCAN", "program": "dft", "energy_above_hull_meV_per_atom": 0, "magnetic_order": "none"}, "notes_on_the_results": {"notes": ["No barrier is given for interstitial C, since DFT didn't settle the saddle in 10 steps from the learned potential's structure. The search ran in the learned potential PET-MAD, in a supercell of 54 atoms that repeats every 9.8 Å, with the crystal's lattice held. The interstitial is neutral, since the crystal is a metal. As the potential relaxes it in this supercell, without DFT, the interstitial can rest in several forms. Form A is at (0.11, 0.25, 0.25), with 4 Hf at 2.07 to 2.41 Å and 2 C at 1.47 Å. Form B, which is 0.06 eV higher, is at (0.36, 0.50, 0.50), with 1 Hf at 1.99 Å and 1 C at 1.26 Å. In r²SCAN, form B is the lowest, and form A is 0.23 eV higher. Energies are counted from the interstitial's lowest form, and the potential's values, in the same supercell, are in brackets. Those values, all of the potential's other figures below and the lengths of the hops come from structures that the potential relaxed and DFT didn't. The potential's figures are counted from its own lowest form, which it puts 0.06 eV below the one that is lowest in r²SCAN. The interstitial's hop calculated in r²SCAN is one from form A to form A, of 0.91 Å along ⟨110⟩, with its saddle at 2.60 eV (0.27). DFT's steps broke off before they had settled the saddle at 2.60 eV, so that energy is only the last step's, and is no result. The potential's own energies, on structures that it relaxed and DFT didn't, give 0.27 eV in this supercell. Taken as they stand, DFT's give a path in all three directions at 2.60 eV. That figure comes from a run that broke down, so it is no result. The path also needs 1 other kind of hop, with a lower saddle, which only the potential calculated. In the supercell the potential has 0.27 eV for the saddle that limits its own easiest path, and on the same structures, with no atom moved, a second potential, PET-OMat, has 0.25 eV."]}, "run_times": {"this_calculation": ["The learned potential PET-MAD, relaxations and nudged elastic bands for an interstitial's hops, then single points of the smaller cell in PET-OMat (55 atoms, at least 3 paths, minima and saddles relaxed again with 325 atoms): 3.1 min on 16 vCPUs (Intel Xeon).", "The learned potential PET-MAD, finite-difference Hessian to precondition DFT's steps, 3 runs (55 atoms): 53 to 63 s each on 4 vCPUs (AMD EPYC), summing to 2.9 min.", "r²SCAN single point, 15 runs (55 atoms, 5×5×5 k-mesh): 44 s to 6.8 min each on 16 vCPUs (AMD EPYC), summing to 56 min.", "Together these used 16 vCPU-hours."]}}